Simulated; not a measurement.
{"formula": "PbTe", "space_group": "Fm-3m", "property": "effective masses", "method": {"name": "r²SCAN+rVV10 without spin–orbit coupling or phonons, as the bare bands' conductivity masses, averaged over each edge's carriers at 300 K", "program": "The DFT code and BoltzTraP2 26.3.1", "known_error": "In our tests on two lead chalcogenides, of whose gaps spin–orbit coupling takes much, masses without it were about four times the measured ones or more."}, "notes": ["The distance to the next band is the least at one k-point, among the states within 0.1 eV of the edge.", "The remaining notes are on the crystal's structure and ground state.", "The ground state's two gaps alone don't show whether spin–orbit coupling has inverted the bands.", "Without spin–orbit coupling, the gap in r²SCAN+rVV10 of a compound of Pb, Bi or Po can be far wider than the real one, as it is in PbTe and Bi₂Te₃.", "With spin–orbit coupling a gap in r²SCAN+rVV10 is usually too narrow, unless the bands are inverted, so it needn't be nearer the real one than the gap without."], "caution": "Some of these results are doubtful; see the notes after them.", "structure": {"cell": {"a": 6.49}, "sites": [["Pb", "4a", 0, 0, 0], ["Te", "4b", 0.5, 0.5, 0.5]], "relaxed_in": "r²SCAN+rVV10", "starting_structure": "a calculated one from the Materials Project"}, "values": {"electron_mass_mₑ": 0.19, "electron_density_of_states_mass_mₑ": 0.48, "effective_density_of_conduction_states_at_300_K_per_cm3": 8.4e+18, "conduction_bottom_at": "L", "distance_to_the_next_conduction_band_eV": 0.35, "hole_mass_mₑ": 0.14, "hole_density_of_states_mass_mₑ": 0.45, "effective_density_of_valence_states_at_300_K_per_cm3": 7.5e+18, "valence_top_at": "L", "distance_to_the_next_valence_band_eV": 0.86}, "measured": ["The measured electron mass is 0.024 mₑ, the transverse mass, at 4 K (quoted by Egerton, thesis, 1968).", "The measured hole mass is 0.022 ± 0.003 mₑ, the transverse mass, at 4 K (quoted by Egerton, thesis, 1968).", "Measured: electron mass 0.21 m_e (halite, density-of-states).", "Measured: electron mass 0.22 m_e (mean value).", "Measured: hole mass 0.14 m_e (halite, density-of-states)."], "ground_state": {"method": "r²SCAN+rVV10", "program": "dft", "energy_above_hull_meV_per_atom": 0, "magnetic_order": "none"}, "notes_on_the_results": {"notes": ["Spin–orbit coupling, which is left out, takes much of HSE06's gap, so the real masses may be far from these, and even several times lighter.", "Spin–orbit coupling may invert these bands, which would make these masses false.", "The remaining notes are on the crystal's structure and ground state.", "The crystal's relaxation began in space group Pnma with 8 atoms in the primitive cell, and ended within 0.03 Å of the higher symmetry of space group Fm-3m."]}, "run_times": {"this_property": ["r²SCAN+rVV10 single point with band energies, 6 runs (2 atoms, 5×5×5 k-mesh): from 4 s (bands at 35 k-points) to 9 s (bands at 320 k-points) on 4 vCPUs, summing to 35 s.", "BoltzTraP2, band interpolation and Boltzmann transport (2 atoms, 4 bands, 675 irreducible k-points): 31 s on 4 vCPUs (Intel Xeon).", "Together these used 4.4 vCPU-minutes."]}}